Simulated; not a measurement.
{"formula": "TiV2Al3", "space_group": "Cmmm", "property": "electric field gradients and quadrupole couplings", "method": {"name": "r²SCAN", "program": "dft", "known_error": "In our tests on 74 crystals, none a known magnet or with a U, 83 quadrupole couplings lay typically 10% from the measured ones, but small ones can be far off, and in four salts with nearly degenerate d orbitals Fe's Mössbauer splittings were mostly 1.6 to 3 times too large."}, "notes": ["The gradients are for atoms at rest. Vzz is the tensor's principal value of largest size. A coupling is the size of eQVzz/h, for the isotope's tabulated quadrupole moment Q (Stone, IAEA, INDC(NDS)-0833, 2021). A site's number counts its element's sites in the structure's order.", "The gradients are those of the magnetic state, whose order, uneven filling of the orbitals or slight distortion can give a site a gradient or an asymmetry that the structure's symmetry forbids. Where it makes a site's atoms differ, the largest is given. An NQR line leaves out the hyperfine field of that order, which would split it.", "The remaining notes are on the crystal's structure and ground state.", "r²SCAN's large moments on V made several metals' volumes over 5% too large in our tests."], "caution": "Some of these results are doubtful; see the notes after them.", "values": {"sites": {"Ti": {"Vzz_1e21_V_per_m2": 2.87, "asymmetry": 0.0, "isotope": "49Ti", "quadrupole_coupling_size_MHz": 17.1, "highest_NQR_line_MHz": 3.67}, "V": {"Vzz_1e21_V_per_m2": 2.1, "asymmetry": 0.36, "isotope": "51V", "quadrupole_coupling_size_MHz": 2.65, "highest_NQR_line_MHz": 0.56}, "Al1": {"Vzz_1e21_V_per_m2": -1.76, "asymmetry": 0.47, "Vzz_axis": "along c", "isotope": "27Al", "quadrupole_coupling_size_MHz": 6.23, "highest_NQR_line_MHz": 1.8}, "Al2": {"Vzz_1e21_V_per_m2": -2.07, "asymmetry": 0.15, "Vzz_axis": "along c", "isotope": "27Al", "quadrupole_coupling_size_MHz": 7.33, "highest_NQR_line_MHz": 2.19}}}, "structure": {"cell": {"a": 3.949, "b": 11.65, "c": 3.961}, "sites": [["Ti", "2a", 0, 0, 0], ["V", "4i", 0, 0.3261, 0], ["Al", "2c", 0.5, 0, 0.5], ["Al", "4j", 0, 0.1668, 0.5]], "relaxed_in": "r²SCAN", "starting_structure": "a calculated one from the Alexandria database"}, "ground_state": {"method": "r²SCAN", "program": "dft", "energy_above_hull_meV_per_atom": 20, "magnetic_order": "antiferromagnetic"}, "notes_on_the_results": {"notes": ["By Löwdin's projections, Al1's p orbital along the axis of Vzz holds 0.97 electrons, and the two across it 0.77 each on average; Al2's p orbital along the axis of Vzz holds 0.97 electrons, and the two across it 0.77 each on average. These counts move charge from anions to cations, so they compare only between sites with like neighbours, and to about 0.03 electron. In our tests such counts followed large changes of a gradient, but not always those of about 10%.", "At Ti and V, a coarser mesh of k-points may change the gradient by up to a quarter, or by 0.04 × 10²¹ V/m² where it is small.", "The remaining notes are on the crystal's structure and ground state.", "Only some starts reach its moments, and DFT often gives such a metal moments that the real one lacks, so this one's may not be real."]}, "run_times": {"this_property": ["r²SCAN single point with electric field gradients, 2 runs (12 atoms, spin-polarised): 14 s (540 k-points) and 33 s (1,080 k-points) on 16 vCPUs (AMD EPYC).", "r²SCAN single point (12 atoms, 540 k-points, spin-polarised): 18 s on 16 vCPUs (AMD EPYC).", "Together these used 17 vCPU-minutes."]}}